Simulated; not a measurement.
{"formula": "PrAgAs2", "space_group": "Pnma", "property": "Bader charges", "method": {"name": "r²SCAN, with Bader's analysis of the density", "program": "our DFT code", "known_error": "In our tests on ten compounds of lanthanides with 4f in the core, our DFT code's charge on the lanthanide was 0.03 to 0.08 e higher than VASP's, and no other element's differed by more."}, "notes": ["Sites are numbered by element in the order of the structure's list, and are given only where an element's atoms differ by 0.05 e or more.", "A Bader charge is not an oxidation state: in a salt it's usually smaller, and in an alloy it also counts how the atoms share the space.", "Our own script averages the atoms' charges, and gives any maximum of the density on a bond between two like atoms of a non-metal or metalloid to those atoms.", "Electrons between the atoms, as in an electride, count as an atom's unless the density has a maximum there.", "The remaining notes are on the crystal's structure and ground state.", "Pr is calculated as trivalent, with its 4f electrons held in the core, so their moment and levels are left out. Its PAW file is pslibrary's, regenerated with an added f projector that was set by agreement with VASP."], "structure": {"cell": {"a": 21.475, "b": 4.046, "c": 4.104}, "sites": [["Pr", "4c", 0.1153, 0.25, 0.2235], ["Ag", "4c", 0.2502, 0.25, 0.722], ["As", "4c", 0.002, 0.25, 0.6958], ["As", "4c", 0.3371, 0.25, 0.2228]], "relaxed_in": "r²SCAN", "starting_structure": "a measured one from the Crystallography Open Database"}, "values": {"mean_charges_e": {"Pr": 1.65, "Ag": 0.01, "As": -0.83}, "charges_of_unlike_sites_e": {"As1": -0.59, "As2": -1.07}, "mean_basin_volumes_Å3": {"Pr": 20.4, "Ag": 18.2, "As": 25.2}}, "ground_state": {"method": "r²SCAN", "program": "our DFT code", "energy_above_hull_meV_per_atom": 0, "magnetic_order_without_4f_moments": "none"}, "run_times": {"this_property": ["Our DFT code, r²SCAN single point with Bader charges (16 atoms, 280 k-points): 31 s on 16 vCPUs (AMD EPYC)."]}}